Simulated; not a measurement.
{"property": "adsorption energy", "adsorbate": "N", "adsorbate_name": "nitrogen atom", "adsorbate_formula": "N", "surface": "Ir(111), with a quarter layer of O in fcc hollows (2×2)", "series": ["Adsorption of single atoms on Ir(111), with a quarter layer of O in fcc hollows (2×2), changing the element", "Adsorption of NHx on Ir(111), with a quarter layer of O in fcc hollows (2×2), changing the number of H", "Adsorption of N on metals with adsorbed O, changing the metal, with its usual cover of O"], "definition": "The energy of the slab with one adsorbate, less those of the relaxed clean slab and the free adsorbate, so that a negative one means binding. It has no zero-point, thermal or spin–orbit term.", "method": "Plane-wave PAW DFT, with a dipole correction and Gaussian smearing of 0.2 eV, extrapolated to none. r²SCAN+rVV10 relaxed the slabs at a cutoff of 570 eV with a shifted 2×2 mesh, and their energies are single points with a shifted 3×3 mesh. rev-vdW-DF2, vdW-DF2 and RPBE each relaxed the lowest structure and its references again, with no search of its own (so a looser form may be lower in it) and with the slab scaled to its own lattice, at 510 eV (570 for vdW-DF2). The free adsorbate is in a box, at Γ with 0.01 eV of smearing. The DFT code's cutoffs are the middle of a smooth edge, and its single points have its search for lower electronic states. The slab's runs have no spin, and that with the adsorbate was tested for a magnetic state.", "slab": "The slab was cut from the bulk crystal, with 4 atomic layers. The lowest 2 are held at the bulk's places. Its cell has 64 Ir and 4 O, and one adsorbate on one side, which is 0.98 per nm².", "search": "The learned potential PET-MAD with D3 and another learned potential proposed poses from 128 starts and 8 further moves. DFT took a few steps in 10 trials, and went on to relax 4. The search didn't look for reactions with the surface or for sites beneath it, which may lie lower. Starts were put in contact, so a barrier may lie between the gas and a structure here.", "known_errors": "This sort of face wasn't checked against measurements. On others r²SCAN+rVV10 mostly bound small adsorbates too strongly, with mean errors of 23% for atoms, radicals and CO on bare metals, 31% for other molecules there and 41% on bare conducting compounds. Against the RPA on its own structures, on Cu, Ru, Mo and TiN, r²SCAN+rVV10 bound molecules more strongly by 0.42 eV on average (44%, in 38 cases), and atoms and radicals by 0.45 eV (12%, in 17). rev-vdW-DF2 did so by 21% and 13%. In 70 random cases, two searches that were at least as thorough as this one differed by over 0.05 eV in five (by up to 1.2 eV, or about 50%), and in a sixth only one of them found a minimum with the molecule whole. So a lower structure is missed in a few per cent or more. In 25 cases, 1.3 to 2 times the area moved the energy by 0.02 eV on average (1%), and 0.19 at most. On ten metallic faces two more held layers moved CO's and O's energies by 0.06 eV on average (2%), and by 0.13 at most. ", "adsorption_energy_eV": {"r²SCAN+rVV10": -4.68, "rev-vdW-DF2": -4.98, "vdW-DF2": -4.42, "RPBE": -4.52}, "agreement": "The 4 functionals agree on the sign. They span 0.56 eV, or 12% of r²SCAN+rVV10's value.", "the_same_from_half_of_N2_eV": {"r²SCAN+rVV10": 0.11, "rev-vdW-DF2": 0.18, "vdW-DF2": 0.7, "RPBE": 0.54}, "in_r²SCAN+rVV10": {"geometry": {"about": "A bond here is a distance within 0.4 Å of the sum of two covalent radii, or 0.3 Å with H.", "binding": "It is bonded to 3 Ir of the surface, in a hollow with no atom of the next layer beneath it.", "bonds_to_the_surface": {"adsorbate N to surface Ir": {"ang": [1.92], "bond_index_ICOBI": [0.81]}, "adsorbate N to surface Ir (which had 1 O among its neighbours)": {"ang": [1.99, 1.99], "bond_index_ICOBI": [0.65, 0.65]}}, "height_of_its_lowest_N_over_the_outermost_O_ang": 0.05, "largest_move_in_the_slab_but_for_H_ang": {"Ir": 0.11}, "shortest_distance_to_its_periodic_images_ang": 10.84}, "parts_of_the_energy_eV": {"straining_the_slab": 0.28, "joining_the_two_in_those_shapes": -4.96}, "rVV10's_term_within_the_whole_eV": -0.13, "bader_charges_e": {"net_on_the_adsorbate's_atoms": -0.72, "at_its_closest_bonds_before_and_after": {"surface Ir": [-0.06, 0.22], "surface Ir (which had 1 O among its neighbours)": [0.23, 0.45]}}, "work_function_clean_and_covered_eV": [5.76, 5.91], "d_band_centre_of_the_clean_site_from_the_fermi_level_eV": {"Ir": -2.27}, "moments_muB": {"free_adsorbate": 3.0, "clean_slab": 0.0, "slab_with_the_adsorbate": 0.0, "of_which_on_the_adsorbate_by_hirshfeld": 0.0}, "vibrations": {"about": "Harmonic and unscaled. The slab is fixed. Modes against the surface are rough, and those under 100 cm⁻¹ aren't listed.", "adsorbed_per_cm": [614, 469, 448], "change_of_zero_point_energy_on_adsorption_eV": 0.09}, "other_relaxed_structures": [{"binding": "It is bonded to 3 Ir of the surface, in a hollow with no atom of the next layer beneath it. Within the slab 2 Ir–O bonds opened and 2 Ir–O bonds formed.", "closest_bonds": ["adsorbate N to surface Ir (which had 1 O among its neighbours), 1.92 Å", "adsorbate N to surface Ir (which had 1 O among its neighbours), 1.93 Å"], "energy_from_the_same_zero_eV": -4.62}, {"binding": "It is bonded to 3 Ir of the surface, in a hollow with an atom of the next layer beneath it.", "closest_bonds": ["adsorbate N to surface Ir (which had 1 O among its neighbours), 1.97 Å", "adsorbate N to surface Ir (which had 1 O among its neighbours), 1.98 Å"], "energy_from_the_same_zero_eV": -4.16}, {"binding": "It has become NO (with O from the slab, bonded to the surface's Ir). Within the slab 3 Ir–O bonds opened.", "energy_from_the_same_zero_eV": -3.77}], "structure": {"about": "In Å, from the slab's nearest atom, with z along the outward normal.", "cell_ang": [[10.844, 0.0, 0.0], [-5.422, 9.391, 0.0], [0.0, 0.0, 25.0]], "adsorbate": ["N -1.28 -0.73 1.23"], "nearest_atoms_of_the_slab": ["Ir 0.00 0.00 0.00", "Ir -2.74 -0.07 0.05", "Ir -1.42 -2.33 0.05", "O -2.71 1.67 1.17", "O 0.09 -3.18 1.17", "Ir 1.46 -2.33 -0.04", "Ir -1.29 2.44 -0.04", "Ir -4.08 -2.35 -0.06", "Ir -2.69 -1.55 -2.24", "Ir -1.33 0.79 -2.30", "Ir 0.02 -1.55 -2.29"]}}, "as_the_other_functionals_relaxed_it": {"rev-vdW-DF2": {"lattice_longer_by_percent": 0.6, "bond_from_its_N_to_Ir_ang": 1.93}, "vdW-DF2": {"lattice_longer_by_percent": 4.0, "bond_from_its_N_to_Ir_ang": 1.94}, "RPBE": {"lattice_longer_by_percent": 1.4, "bond_from_its_N_to_Ir_ang": 1.93}}, "orbital_levels_from_the_vacuum_eV": {"about": "An empty level within 1.2 eV of the vacuum is left out.", "r²SCAN+rVV10": {"free_adsorbate": {"highest_filled": -8.85, "lowest_empty": -3.11}}}, "runs_below": "They are those on the slab with its adsorbate, and any that ran out of memory. The references' had like inputs, and are left out with their warnings. The first steps were stopped after six on purpose, which the DFT code can call a failure.", "run_times": ["relaxations with a learned potential, and not DFT (69 atoms): 7 s on one shared H100.", "search for poses with the learned potential PET-MAD-S 1.6.0 and D3 (69 atoms): 390 s on 16 vCPUs (AMD EPYC).", "r²SCAN+rVV10 first steps from several poses in the DFT code, 3 runs (69 atoms): 188 to 597 s each on 8 vCPUs (AMD EPYC).", "r²SCAN+rVV10 forces at displaced structures, for vibrations, in the DFT code (69 atoms): 408 s on 8 vCPUs (AMD EPYC).", "r²SCAN+rVV10 single point (69 atoms): 954 s on 16 vCPUs (AMD EPYC).", "r²SCAN+rVV10 single point, 3 runs (69 atoms): 316 to 352 s each on 8 vCPUs (AMD EPYC).", "rev-vdW-DF2 relaxation (69 atoms): 233 s on 8 vCPUs (Intel Xeon).", "rev-vdW-DF2 single point (69 atoms): 286 s on 8 vCPUs (Intel Xeon).", "vdW-DF2 relaxation (69 atoms): 144 s on 8 vCPUs (AMD EPYC).", "vdW-DF2 single point (69 atoms): 106 s on 8 vCPUs (AMD EPYC).", "RPBE relaxation (69 atoms): 169 s on 8 vCPUs (Intel Xeon).", "RPBE single point (69 atoms): 183 s on 8 vCPUs (Intel Xeon)."]}